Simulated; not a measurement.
{"formula": "Ga2O3", "space_group": "C2/m", "property": "point defect", "of": {"defect": "H on O's site", "site": ["O", "4i", 0.4963, 0, 0.7562]}, "method": {"name": "r²SCAN supercell at one k-point, searched from several starting structures in PBEsol, corrected for its size, and set against HSE06's band edges, with the energies of the states that are stable or nearly so from a larger supercell of 160 atoms", "program": "VASP 6.6.1, with our DFT code for the band edges and the permittivity, and pydefect 0.10.1 for the correction", "known_error": "This sort of defect wasn't checked systematically, but donors' levels deeper than 0.1 eV were 0.4 eV from measured ones on average, and anion vacancies' 0.6 eV; formation energies were 0.5 eV off for Schottky and Frenkel pairs, nearly all in halides, and a like calculation of neutral oxygen vacancies was 0.8 eV off; those tests had no larger supercell."}, "notes": ["The remaining notes are on the crystal's structure and ground state.", "The gap in r²SCAN is typically 20 to 30% too narrow, by our tests."], "caution": "Some of these results are doubtful; see the notes after them.", "structure": {"cell": {"a": 12.255, "b": 3.039, "c": 5.808, "beta": 103.81}, "sites": [["Ga", "4i", 0.0905, 0, 0.2948], ["Ga", "4i", 0.3413, 0, 0.1855], ["O", "4i", 0.1642, 0, 0.6092], ["O", "4i", 0.1733, 0, 0.0635], ["O", "4i", 0.4963, 0, 0.7562]], "relaxed_in": "r²SCAN", "starting_structure": "a measured one from the Crystallography Open Database"}, "values": {"host_band_gap_eV": 4.18, "stable_charges": [1, -1], "further_charges_may_be_stable": true, "transition_levels": [{"charges": "+1/-1", "above_valence_band_eV": 4.13, "below_conduction_band_eV": 0.05}], "formation_energy_with_fermi_level_at_valence_band_top_eV": {"+1": -1.53, "-1": 6.73}, "formation_energy_with_fermi_level_in_mid_gap_eV": 0.56, "growth_for_these_energies": {"favours_the_defect": "most", "chemical_potentials_from_elements_at_0_K_eV": {"H": -0.71, "O": -3.36}, "in_equilibrium_with": ["H₂ gas at 1000 K and 1 bar", "solid GaO from our own calculations"]}}, "ground_state": {"method": "r²SCAN", "program": "our DFT code", "energy_above_hull_meV_per_atom": 0, "magnetic_order": "none"}, "notes_on_the_results": {"notes": ["Charges from +1 to −1 were calculated, in a supercell of 80 atoms whose images lie 9.5 Å apart. There, at one mean-value k-point, away from Γ, VASP relaxed 35 defect structures with PBEsol, and then, with r²SCAN, the best at each charge that the defect held. A relaxation stops, often at its first step in the second functional, once it is predicted to gain under 4 meV more in the first or 8 meV in the second, and that gain is counted. One that runs out of steps may have up to 50 meV left. The size correction (after Kumagai and Oba) uses a static permittivity of 10.0 to 12.4 by axis. Each of three sites of O had its own search through the charges. The numbers here are for the site O3, on which the defect costs least in r²SCAN, to within 0.05 eV, at a charge of −1.", "Aligned by the mean electrostatic potential, HSE06's valence-band top lies 0.85 eV below r²SCAN's, and its conduction-band bottom 0.33 eV above r²SCAN's, whose gap is 3.00 eV with the supercell's settings. Unless it is said below, a deep level stays put while those edges move, so its depth changes by that edge's shift.", "With r²SCAN, VASP also relaxed the states that are stable or nearly so in a larger supercell, of 160 atoms whose images lie 12.2 Å apart, and corrected them likewise. That changed their energies by −0.01 eV at +1 and +0.16 eV at −1. The results include those changes, while the structures and any other state's energy are the first cell's. Counting from the valence-band top, the first cell alone gave (+1/−1) unsettled at 4.05 eV.", "The level (+1/−1) is where those two charges cross, but the charge 0 may be stable between them, since the search for a trapped electron found only one that has at most a quarter of its orbital on any one atom, and whose depth this method can't give. The charge of −1 may not be stable at all, since the state at a charge of 0 may lie lower.", "At a charge of +1, it has 2 Ga at 1.72 Å, where O had 3 Ga at 1.84 to 1.94 Å (of which 1 Ga is now 2.46 Å away), and lies 0.3 Å off the site. At a charge of −1, it has 1 Ga at 1.52 Å, where O had 3 Ga at 1.84 to 1.94 Å (of which 2 Ga are now 2.13 to 2.17 Å away), and lies 0.6 Å off the site.", "The levels on the other sites are only for information, and are from r²SCAN's energies in the first supercell, counted from HSE06's valence-band top. On O1 it costs 0.17 eV less in mid-gap, and has (+1/0) shallow, about 0.03 eV from the conduction-band bottom by a hydrogen-like model. On O2 it costs 0.03 eV more in mid-gap, and has (+1/0) shallow, about 0.03 eV from the conduction-band bottom by a hydrogen-like model.", "These further numbers aren't settled. A state at a charge of 0 isn't counted, since a carrier might trap itself more deeply. If it is counted, then by r²SCAN's own states, at +1, 0 and −1, (+1/0) lies 0.20 eV inside the conduction band. At a charge of 0 the search for a trapped electron found one that is bound by 0.15 eV, but only 17% of it lies on its leading atom. The distortion that traps the electron costs 1.91 eV, so that its light would peak at 2.12 eV.", "H₂ and O₂ are taken as no richer than at 1000 K and 1 bar, and all else is at 0 K. Steam and hydrogen's other gaseous compounds are counted only as solids at 0 K, so in a crystal that hydrogen reduces easily the true formation energy is higher. With the Fermi level less than 1.53 eV above the valence-band top its energy is below zero, so it would form until it had pushed the Fermi level back.", "The level (+1/−1) lies inside r²SCAN's own conduction band, and would leave the gap if it moved with that edge to HSE06's. The level (+1/−1) lies so near the conduction-band bottom that the charge −1 may not be stable. Only the nearest neighbours are listed, so longer bonds may be left out. An element's sites are numbered in the order in which the structure lists them. HSE06 often makes so wide a gap too narrow, by a few tenths of an eV or, in the widest, by over 2 eV, so levels may lie further from one edge or both than is given, and one just inside the true gap may be missed. The edges' error also passes into the formation energies of charged states, and of those with a shallow or localised carrier.", "The functionals r²SCAN and HSE06 agree that this defect can turn positive (a donor level), but not on whether it can also turn negative (an acceptor level): in r²SCAN it is stable at a charge of +1 and −1; in HSE06 at +1 and 0. A level counts here however deep it is, and needn't dope the crystal. In r²SCAN a state at a disputed charge isn't counted, so that difference may not be real. Further charges may be stable in each. The defect has no settled list of charges in DD-RSH-CAM. No level has a value in two of them. These results aren't independent: each hybrid starts from r²SCAN's structures and spins and tries no other charge, and r²SCAN takes HSE06's band edges."]}, "run_times": {"this_property": ["Our DFT code, r²SCAN single point (10 atoms, 96 k-points): 14 s on 4 vCPUs (Intel Xeon).", "Our DFT code, HSE06 single point with band energies (10 atoms, 72 k-points, bands at 5 k-points): 32 s on 16 vCPUs (Intel Xeon).", "Our DFT code, r²SCAN single point with band energies (10 atoms, 200 k-points, bands at 4 k-points): 5 s on 4 vCPUs (Intel Xeon).", "Our DFT code, r²SCAN DFPT Γ-point phonons, permittivity and Born charges with their ground state (10 atoms, 96 k-points, further k-points of its own for the field's response): 20 s on 16 vCPUs (Intel Xeon).", "pydefect, finite-size charge corrections, 44 runs: 2 to 3 s each on 4 vCPUs (Intel Xeon), summing to 91 s.", "Its runs, timed or not, include those on the perfect crystal, and any on an element, but not those behind its hull of competing phases."]}}